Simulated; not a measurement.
{"molecule": "AlH(OMe)", "what": "The cross section and rate for the ionisation of hydrido(methoxo)aluminium by electrons, with its polarisability, in the gas", "formula": "CH4AlO", "ligands": {"OMe": "methoxo"}, "about": "Each species is calculated as one molecule in vacuum, in its lowest form found. Molecules are chosen to fill series, and some have never been made.", "series": ["The ions of MH(OMe), in the gas", "The ions of Al(OMe)X, in the gas", "The ions of AlHX, in the gas", "The ions of AlHₙ(OMe), in the gas", "The ions of AlH₂₋ₙ(OMe)ₙ, in the gas", "The ions of AlH(OMe)ₙ, in the gas"], "method": {"structure": "The lowest form found of the neutral, a doublet, from starts that the learned potential OrbMol-v2 proposed. It was relaxed in ωB97X-D3(BJ), in PySCF.", "cross_section": "The binary-encounter-Bethe (BEB) model of Kim and Rudd (Phys. Rev. A 50, 3954), a formula with no fitted constant, on the binding and kinetic energies of Hartree–Fock orbitals from PySCF 2.15.1. Those are in def2-TZVP. The level with the largest share (97%) of the orbital that ωB97X-D3(BJ)'s ion lacks is moved to ωB97M-V's vertical ionisation energy, as is any that lies above that, and the others keep Hartree–Fock's energies, which are often too deep. The rates depend strongly on those levels, so they're rougher than the peak. It's the total over all the ions that a collision gives, but leaves out excitation followed by autoionisation. Orbitals of like energies are listed together. Atoms beyond Ne have that basis uncontracted, and SBKJC core potentials, after Huo and Kim (Chem. Phys. Lett. 319, 576). Ionisation from those cores is left out.", "on_G₀W₀'s_levels": "The same sum, on ωB97X-D3(BJ)'s orbitals in that basis, with their binding energies from PySCF's G₀W₀ (density-fitted, by analytic continuation), and with no level moved. Each estimates a band of the photoelectron spectrum, without spin–orbit coupling, though beyond about 20 eV a real band often breaks up into satellites. Levels that DFT puts deeper than 40 eV only keep DFT's energies, and are marked so. A level's make-up is Löwdin's, in the free atoms' orbitals. Each spin has levels of its own, which only roughly stand for the ion's multiplets.", "dipole_and_polarisability": "ωB97M-V without its VV10 term, in PySCF, with all electrons in x2c-TZVPPall and diffuse functions. The polarisability is the electronic part alone, from the dipole in small static fields."}, "checks_against_measurements": ["On 13 measured peak cross sections of main-group molecules (etchants, CO2 and halides of Si, Ga, Ge and Sn), BEB on Hartree–Fock's levels is off by a mean of 1.54 Å² (20.6%), and it misses the limits that were set beforehand (20% in values, 50% in their differences, and 85% of those with the right sign). Its mean signed error is -9.8%, and its largest is 3.71 Å². Its differences between related molecules are 38% off, and 10 of the 11 that are clearly not zero have the right sign. On those 13, BEB on G₀W₀'s levels is off by 22.7%, and misses the limits too. On 7 more (alcohols, oxides of nitrogen and C2H2), which are too few to judge, the two are off by 12.5% and 20.6%, or 16.1% and 19.5% with a rough value for SiMe4.", "The rates, and the cross sections away from the peak, aren't checked.", "On 240 measured photoelectron bands up to 20 eV, of 50 small closed-shell molecules with no metal (matched in order), G₀W₀ is off by a mean of 0.24 eV (1.6%) and at most 1.0 eV, which passes the limit of 3% that was set beforehand. On 58 measured first bands of closed shells, many with heavy atoms, G₀W₀ is off by a mean of 0.15 eV (1.3%) and at most 0.5 eV, which passes the limit of 3% that was set beforehand. Radicals' aren't checked.", "On 16 measured polarisabilities (of hydrides, halides, three metallocenes and OsO4), ωB97M-V is off by a mean of 0.31 Å³ (3.6%), which passes the limit of 6% that was set beforehand, as do its trends. It had no case like this one, so this counts as unchecked."], "vertical_ionisation_energy_eV": {"ωB97M-V": 7.6, "PBE0-D3(BJ)": 7.8, "r²SCAN-D4": 7.81, "B2GP-PLYP-D3(BJ)": 7.68, "CCSD(T)": 7.67}, "Hartree–Fock_orbitals_[binding_eV,kinetic_eV,electrons]": [[8.3, 13.7, 1, "moved to the ionisation energy"], [12.0, 49.5, 2], [12.3, 31.6, 2], [12.6, 45.8, 1], [13.6, 16.5, 1], [16.5, 38.7, 2], [16.7, 33.7, 2], [17.6, 41.5, 2], [24.8, 41.9, 2], [35.9, 69.7, 2], [306.7, 436.0, 2], [558.7, 794.4, 2]], "BEB_cross_section_Å²": {"8 eV": 0.0804, "10 eV": 0.491, "12 eV": 0.84, "15 eV": 1.78, "20 eV": 3.46, "30 eV": 5.83, "50 eV": 7.59, "70 eV": 7.89, "100 eV": 7.58, "200 eV": 5.93, "500 eV": 3.45, "1000 eV": 2.08}, "its_peak": {"eV": 69, "Å²": 7.89}, "BEB_rate_coefficient_for_Maxwellian_electrons_m³_per_s": {"kT = 2 eV": {"value": 5.3e-16, "with_the_methods'_highest_and_lowest_ionisation_energies": [4.6e-16, 5.3e-16]}, "kT = 3 eV": {"value": 2.9e-15, "with_the_methods'_highest_and_lowest_ionisation_energies": [2.7e-15, 2.9e-15]}, "kT = 5 eV": {"value": 1.4e-14, "with_the_methods'_highest_and_lowest_ionisation_energies": [1.4e-14, 1.4e-14]}, "kT = 10 eV": {"value": 6.2e-14, "with_the_methods'_highest_and_lowest_ionisation_energies": [6.1e-14, 6.2e-14]}}, "on_G₀W₀'s_levels": {"G₀W₀_levels_[binding_eV,kinetic_eV,electrons,make-up]": [[8.0, 15.9, 1, "42% Al 3p, 32% Al 3s"], [11.1, 51.1, 3, "66% O 2p"], [11.5, 48.5, 1, "58% O 2p, 20% H 1s"], [12.1, 16.2, 1, "51% H 1s, 24% Al 3s"], [12.9, 17.5, 1, "50% H 1s, 25% Al 3s"], [15.5, 34.3, 4, "46% C 2p, 26% O 2p"], [16.4, 42.0, 2, "48% O 2p, 26% C 2p"], [22.4, 43.8, 2, "36% C 2s, 31% H 1s"], [30.6, 70.0, 2, "66% O 2s"], [280.7, 435.6, 2, "99% C 1s", "DFT's"], [522.4, 793.8, 2, "100% O 1s", "DFT's"]], "BEB_cross_section_Å²": {"10 eV": 0.339, "12 eV": 0.767, "15 eV": 1.85, "20 eV": 3.81, "30 eV": 6.39, "50 eV": 8.29, "70 eV": 8.58, "100 eV": 8.22, "200 eV": 6.41, "500 eV": 3.72, "1000 eV": 2.24}, "its_peak": {"eV": 68, "Å²": 8.58}, "BEB_rate_coefficient_for_Maxwellian_electrons_m³_per_s": {"kT = 2 eV": 4.4e-16, "kT = 3 eV": 2.8e-15, "kT = 5 eV": 1.5e-14, "kT = 10 eV": 6.7e-14}, "agreement": "Its first level, at 8.00 eV, is 5% above ωB97M-V's vertical ionisation energy. Its peak is 9% above that on Hartree–Fock's levels, and its rate at kT = 3 eV is 5% below theirs."}, "in_ωB97M-V": {"dipole_moment_D": 1.29, "mean_polarisability_Å³": 8.46}, "atoms_in_ωB97X-D3(BJ)_Å": "Al 0.000 0.000 0.000; H -1.468 0.599 0.220; C 2.371 1.035 -1.302; O 1.043 1.028 -0.845; H 2.912 1.875 -0.855; H 2.388 1.156 -2.390; H 2.901 0.109 -1.048", "run_times": ["ωB97X-D3(BJ) relaxations of a neutral species, with its vibrations, and its single points in four functionals and with spin–orbit coupling, and its ions at that structure, its Hartree–Fock orbitals and its dipole in small fields, in PySCF (7 atoms): 197 s on 4 vCPUs (AMD EPYC).", "ωB97X-D3(BJ) single points of a neutral and its cation, with the neutral's Hartree–Fock orbitals and G0W0 levels, in PySCF (7 atoms): 33 s on 4 vCPUs (Intel Xeon)."]}